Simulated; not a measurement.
{"formula": "C11H17NO3S", "space_group": "P-1", "property": "effective masses", "method": {"name": "r²SCAN+rVV10 without spin–orbit coupling or phonons, as the bare bands' conductivity masses, averaged over each edge's carriers at 300 K", "program": "The DFT code and BoltzTraP2 26.3.1"}, "notes": ["A carrier's mass is the harmonic mean over directions.", "The distance to the next band is the least at one k-point, among the states within 0.1 eV of the edge.", "A density-of-states mass gives the effective density of states at 300 K, and can lie under the conductivity mass where a band isn't parabolic.", "Coordinates of k are in the reciprocal axes of the conventional cell.", "The remaining notes are on the crystal's structure and ground state.", "In a crystal of molecules, the gap in r²SCAN+rVV10 was typically 35 to 45% narrower than by G₀W₀ in our tests."], "caution": "Some of these results are doubtful; see the notes after them.", "structure": {"cell": {"a": 6.164, "b": 6.72, "c": 14.316, "alpha": 97.74, "beta": 99.24, "gamma": 98.76}, "sites": [["C", "2i", -0.0178, 0.2529, 0.4677], ["C", "2i", 0.0246, 0.9588, 0.6823], ["C", "2i", 0.1141, 0.3554, 0.1016], ["C", "2i", 0.1324, 0.8449, 0.6223], ["C", "2i", 0.1069, 0.7631, 0.8843], ["C", "2i", 0.1994, 0.0284, 0.3458], ["C", "2i", 0.2068, 0.2446, 0.4974], ["C", "2i", 0.3003, 0.3864, 0.1888], ["C", "2i", 0.2992, 0.7567, 0.9641], ["C", "2i", 0.3127, 0.132, 0.4347], ["C", "2i", 0.3345, 0.354, 0.5931], ["H", "2i", -0.0395, 0.0359, 0.9046], ["H", "2i", 0.104, 0.6633, 0.4843], ["H", "2i", 0.0827, 0.5038, 0.0856], ["H", "2i", 0.1641, 0.2767, 0.0386], ["H", "2i", 0.1477, 0.6921, 0.8172], ["H", "2i", 0.2481, 0.4599, 0.2524], ["H", "2i", 0.2833, 0.9398, 0.2985], ["H", "2i", 0.3056, 0.8358, 0.6464], ["H", "2i", 0.2242, 0.4012, 0.6409], ["H", "2i", 0.3479, 0.2422, 0.2041], ["H", "2i", 0.3161, 0.5967, 0.965], ["H", "2i", 0.3831, 0.8632, 0.1031], ["H", "2i", 0.4497, 0.4843, 0.1779], ["H", "2i", 0.455, 0.84, 0.9504], ["H", "2i", 0.4871, 0.1238, 0.4574], ["H", "2i", 0.4384, 0.2581, 0.6286], ["H", "2i", 0.4477, 0.4908, 0.5852], ["O", "2i", 0.1211, 0.2922, 0.8085], ["O", "2i", 0.2515, 0.8457, 0.0529], ["O", "2i", 0.4034, 0.0659, 0.7949], ["N", "2i", 0.0856, 0.9765, 0.8769], ["S", "2i", 0.1731, 0.0899, 0.795]], "relaxed_in": "r²SCAN+rVV10", "starting_structure": "a measured one from the Crystallography Open Database"}, "values": {"electron_mass_mₑ": 24, "electron_masses_by_direction_mₑ": {"at 7° from [1−10]": 15, "at 18° from the normal to the ab plane": 31, "at 18° from [110]": 36}, "electron_density_of_states_mass_mₑ": 14, "effective_density_of_conduction_states_at_300_K_per_cm3": 1.4e+21, "conduction_bottom_at": "near k = (−0.34, 0.09, 0.38)", "distance_to_the_next_conduction_band_eV": 0.0, "hole_mass_mₑ": 11, "hole_masses_by_direction_mₑ": {"at 9° from [111]": 5.0, "at 26° from [110]": 20, "at 13° from [1−10]": 41}, "hole_density_of_states_mass_mₑ": 11, "effective_density_of_valence_states_at_300_K_per_cm3": 9.3e+20, "valence_top_at": "near k = (0.32, −0.46, 0.4)", "distance_to_the_next_valence_band_eV": 0.01}, "ground_state": {"method": "r²SCAN+rVV10", "program": "dft", "energy_above_hull_meV_per_atom": 161, "magnetic_order": "none"}, "notes_on_the_results": {"notes": ["HSE06 puts the conduction bottom at zone-boundary point k = (0.5, 0, −0.5), so the electrons' masses may differ from these.", "HSE06 puts the valence top at zone-boundary point k = (0.5, 0, −0.5), so the holes' masses may differ from these.", "The remaining notes are on the crystal's structure and ground state.", "The crystal's relaxation moved far from the starting structure.", "Its volume ends 7% smaller than in the measured structure from which it began. The calculation leaves out thermal and zero-point expansion."], "on_the_method": {"known_error": "We have no test on crystals of molecules or on bands as narrow as its electrons' and holes', whose masses depend strongly on the functional, and whose real carriers often hop as small polarons."}}, "run_times": {"this_property": ["r²SCAN+rVV10 single point with band energies, 5 runs (66 atoms, 24 k-points): from 17 s (bands at 2 k-points) to 51 s (bands at 320 k-points) on 16 vCPUs, summing to 2.9 min.", "BoltzTraP2, band interpolation and Boltzmann transport (66 atoms, 8 bands, 318 irreducible k-points): 3 s on 4 vCPUs (Intel Xeon).", "Together these used 46 vCPU-minutes."]}}